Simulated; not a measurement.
{"formula": "Bi4MgO8", "space_group": "P-1", "property": "quasiparticle band gap", "method": {"name": "G₀W₀ from r²SCAN, without phonons or spin–orbit coupling, but for the values that name the coupling", "program": "dft", "known_error": "In our tests on nine simple compounds of Tl, Pb or Bi, G₀W₀ from r²SCAN was 0.3 eV too wide on average with spin–orbit coupling."}, "notes": ["For the gap with spin–orbit coupling, each band edge is moved as the coupling moves it in r²SCAN.", "The DFT code gives the quasiparticle levels, and our own scripts extrapolate them in plane waves and k-points and interpolate them onto a denser mesh of k-points.", "Coordinates of k are in the reciprocal axes of the conventional cell."], "caution": "The crystal's structure or ground state is in some doubt; see the notes after the results.", "values": {"band_gap_eV": 1.92, "gap_type": "indirect", "valence_top_at": "near k = (0.18, −0.63, 0.17)", "conduction_bottom_at": "near k = (−0.49, 0.01, 0.2)", "least_direct_gap_eV": 2.06, "least_direct_gap_at": "near k = (−0.54, 0.05, 0.2)", "numerical_error_eV": 0.07, "quasiparticle_weight_at_valence_top": 0.74, "quasiparticle_weight_at_conduction_bottom": 0.76, "gap_between_the_same_states_in_r²SCAN_eV": 1.09, "gap_between_the_same_states_with_bare_exchange_eV": 7.1, "band_gap_with_spin_orbit_eV": 1.91, "least_direct_gap_with_spin_orbit_eV": 2.04}, "structure": {"cell": {"a": 6.262, "b": 6.27, "c": 6.454, "alpha": 110.5, "beta": 111.82, "gamma": 104.56}, "sites": [["Bi", "1a", 0, 0, 0], ["Bi", "1f", 0.5, 0, 0.5], ["Bi", "2i", 0.2978, 0.4944, 0.7212], ["Mg", "1c", 0, 0.5, 0], ["O", "2i", 0.0048, 0.6644, 0.7684], ["O", "2i", 0.0466, 0.8475, 0.2528], ["O", "2i", 0.3984, 0.6381, 0.1327], ["O", "2i", 0.4153, 0.1889, 0.2351]], "relaxed_in": "r²SCAN", "starting_structure": "a calculated one from the Materials Project"}, "ground_state": {"method": "r²SCAN", "program": "dft", "energy_above_hull_meV_per_atom": 89, "band_gap_eV": 1.09, "band_gap_with_spin_orbit_eV": 1.09, "magnetic_order": "none"}, "notes_on_the_results": {"notes": ["On 27 k-points, with the screening and the empty bands cut off at 100 eV, G₀W₀'s gap is an unconverged 1.80 eV. Extrapolating the mesh, from 16 and 27 points, changes that by +0.04 eV. Extrapolating the basis, by runs with harder PAW files and cutoffs of up to 260 eV on a coarser mesh, and by a remainder that is fitted to higher cutoffs in small cells, changes it by +0.08 eV. An edge lies between the mesh's points, where the correction is interpolated. The numerical error is about ±0.07 eV, mostly from the basis.", "Spin–orbit coupling changes r²SCAN's gap by under 0.02 eV.", "The remaining notes are on the crystal's structure and ground state.", "Learned potentials relaxed some other structures of this formula and put them higher, and DFT didn't calculate them, so one may still be lower."]}, "run_times": {"this_property": ["G₀W₀@r²SCAN quasiparticle energies with their ground state, 4 runs (13 atoms): from 10 s (4 k-points, 509 bands, 100 eV screening cutoff) to 27 s (4 k-points, 1,028 bands, 165 eV screening cutoff) on 4 vCPUs (AMD EPYC), summing to 80 s.", "G₀W₀@r²SCAN quasiparticle energies with their ground state, 2 runs (13 atoms): 9 s (3×3×3 k-mesh, 509 bands, 100 eV screening cutoff) and 24 s (4 k-points, 1,960 bands, 260 eV screening cutoff) on 16 vCPUs (AMD EPYC).", "r²SCAN single point with band energies, 2 runs (13 atoms, 4×4×4 k-mesh): 12 s (bands at 5 k-points) and 14 s (bands at 18 k-points) on 4 vCPUs (AMD EPYC).", "r²SCAN+SOC single point with band energies (13 atoms, 4×4×4 k-mesh, with a search for the band edges over many further k-points): 16 s on 16 vCPUs (AMD EPYC).", "Together these used 20 vCPU-minutes."]}}